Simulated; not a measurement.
{"step": "SiF4* → SiF3* + F*", "face": "Ir(211)", "about": "Part of a network of reactions for the thermal atomic layer deposition of Ir on itself. The slab was cut from the crystal at rev-vdW-DF2's lattice (a = 3.859 Å), and is 8.5 Å thick, with its lowest 50% of atoms held. It has (111) terraces three atoms wide, between (100) steps. In rev-vdW-DF2's tests of this slab with Cl, CO and an adatom, a finer k-mesh than the energies' moved an energy of adsorption by up to 0.008 eV (0.4%), a wider cell (where the site was the same) by 0.009 eV (0.5%), and more held layers by 0.02 eV (1.2%), where the percentages are of those energies' mean size.", "method": "Plane-wave PAW DFT in our DFT code. rev-vdW-DF2 made the structures and vibrations, from starts that learned potentials proposed, and r²SCAN+rVV10, optB88-vdW and RPBE are single points on those structures. optB88-vdW is close kin to rev-vdW-DF2, so their agreement shows little, and RPBE has no dispersion, so it binds large fragments too weakly. A star marks what is adsorbed. Each fragment is alone in its cell on a clean face, where a film that grows is crowded and rough. Energies are electronic, with no zero-point energy unless they say so. The slab is Ir72, with its lowest 36 atoms held, in a cell of 1.09 nm² by 27.5 Å, with a dipole correction. Its k-mesh is 2×2 shifted for structures and 3×3 shifted for energies, which are extrapolated from a Gaussian smearing of 0.2 eV. Each energy had a search for lower electronic states. rev-vdW-DF2's also tested for a magnet, and the other methods have spin only where it found one. Wavenumbers are with the slab held still, so by the reduced mass the stretch of a bond to one of its atoms is too low, by up to about half where that atom is much the lighter. Reactants and products are each at their lowest found, and apart, from runs that aren't among those timed here. For a metal complex that any cycle doses, a whole silane, H2, O2, O3 and N2O, that is only among the forms in which it lands from the gas. Free molecules and solids were relaxed in rev-vdW-DF2 too, in cells and meshes of their own, and each method has one cutoff for them and the slab. Atoms count as bonded within 1.22 times the sum of their covalent radii plus 0.1 Å, and hollows of different stacking aren't told apart.", "search": "The learned potential PET-MAD began 18 scans and 40 guesses with the bonds half made, and refined the lowest, which it also tried at 24 other places. Another learned potential climbed from 32 copies of the lowest tops. DFT tried 4 of the lowest paths, and a lower one may exist. Moves between sites and conformers are taken to be faster than the step. One calculator jumped between all these structures, which is the likely cause of any warning on its trajectory's energy.", "known_errors": ["Against 15 barriers of small molecules on Ru, Rh, Ir and NiAl, derived from measurements (three are those of functionals that match molecular beams, one of them RPBE), the mean absolute error was 0.41 eV (46% of the mean size) in rev-vdW-DF2, 0.50 (55%) in r²SCAN+rVV10, 0.35 (39%) in optB88-vdW and 0.16 (18%) in RPBE. On average rev-vdW-DF2 put the 7 from the gas 0.56 eV (77%) too low, the 5 splittings on the surface 0.29 eV (31%) too low and the 3 recombinations 0.28 eV (22%) too high. In rev-vdW-DF2, 29 differences between them of over 0.2 eV (0.87 on average) were 58% off, and 86% had the right sign. So rev-vdW-DF2 missed our pass mark (0.2 eV and 25%, with differences under 50% off and 85% right in sign). RPBE met it. Trends between faces are barely tested. No measured case had a halogen, a precursor or a large ligand, or was on Mo or a silicide.", "A random 162 steps were searched again on PET-MAD alone, about three times as hard and from another seed. In rev-vdW-DF2 its top was over 0.1 eV lower (about 14% of a typical barrier) in 24, and that much higher in 11. Only 10 of the lower ones were converged saddles that lead to the products, and those were at most 0.5 eV lower.", "As a test of the program alone, VASP made r²SCAN+rVV10 single points on the same structures for 1099 steps of smaller fragments without spin. Its barriers differed from our DFT code's by a mean 0.004 eV (0.6% of their mean size), and by at most 0.03."], "outcome": "The top is a saddle that was converged on DFT's forces, with a negative curvature along its mode. DFT relaxations from its two sides gave the structures before and after it. Those could stop at 0.05 eV/Å, so either may be a shelf and no true minimum.", "top_above_the_reactants_eV": {"rev-vdW-DF2": 0.72, "r²SCAN+rVV10": 0.66, "optB88-vdW": 0.75, "RPBE": 0.96, "range": "0.30 eV, 39% of their mean size (0.09 eV without RPBE)"}, "top_above_the_free_molecule_eV": {"rev-vdW-DF2": 0.48, "r²SCAN+rVV10": 0.28, "optB88-vdW": 0.42, "RPBE": 1.1, "range": "0.82 eV, 144% of their mean size (0.20 eV without RPBE)", "signs": "agree"}, "reaction_energy_eV": {"rev-vdW-DF2": -0.21, "r²SCAN+rVV10": -0.37, "optB88-vdW": -0.14, "RPBE": 0.01, "range": "0.38 eV, 208% of their mean size (0.23 eV without RPBE)", "signs": "too near zero to tell"}, "rates": {"about": "By transition-state theory, at kT/h over the highest in free energy of the top and the two sides, with no tunnelling, diffusion or count of equivalent paths. Where two fragments meet, a constant is per site, and is to be multiplied by both coverages. The adsorbate's atoms vibrate harmonically on a rigid slab, with imaginary modes and those under 50 cm⁻¹ raised to that, which understates the entropy of what is loosely bound.", "°C": [200, 300, 400], "forward": {"rev-vdW-DF2_zero_point_change_to_the_top_eV": -0.04, "rev-vdW-DF2_prefactor_over_the_top_at_300_°C_per_s": "4.8e+11", "log10_rate_constant_per_s": {"rev-vdW-DF2": [4.4, 5.7, 6.6], "r²SCAN+rVV10": [5.1, 6.2, 7.1], "optB88-vdW": [4.0, 5.4, 6.3], "RPBE": [1.8, 3.6, 4.8], "range": [3.3, 2.6, 2.3], "range_without_RPBE": [1.1, 0.8, 0.8]}}, "backward": {"rev-vdW-DF2_zero_point_change_to_the_top_eV": 0.01, "rev-vdW-DF2_prefactor_over_the_top_at_300_°C_per_s": "2.3e+12", "log10_rate_constant_per_s": {"rev-vdW-DF2": [2.4, 4.1, 5.4], "r²SCAN+rVV10": [1.4, 3.3, 4.6], "optB88-vdW": [2.7, 4.4, 5.6], "RPBE": [2.2, 3.9, 5.2], "range": [1.3, 1.1, 1.0], "range_without_RPBE": [1.3, 1.1, 1.0]}}, "from_the_gas": {"about": "Of an ideal gas that is trapped at every collision, and then either leaves or takes this step, on 15 sites a nm².", "collisions_per_site_and_s_at_10_Pa": [7900.0, 7200.0, 6600.0], "log10_chance_per_collision": {"rev-vdW-DF2": [-8.4, -7.3, -6.5], "r²SCAN+rVV10": [-6.2, -5.6, -5.1], "optB88-vdW": [-7.7, -6.8, -6.1], "RPBE": [-14.9, -12.7, -11.2], "range": [8.7, 7.1, 6.1], "range_without_RPBE": [2.2, 1.7, 1.4]}}}, "in_rev-vdW-DF2": {"apart": {"SiF4*": "no bond to the slab", "F*": "F to 2 Ir", "SiF3*": "Si to 1 Ir"}, "along_the_path": {"before": {"eV_against_the_top_on_the_structures_mesh": -0.71, "parting_Si2–F4_Å": 1.57, "bonded": "no bond to the slab"}, "top": {"eV_against_the_top_on_the_structures_mesh": 0.0, "parting_Si2–F4_Å": 1.73, "bonded": "Si to 1 Ir; F to 1 Ir"}, "after": {"eV_against_the_top_on_the_structures_mesh": -0.76, "parting_Si2–F4_Å": 3.41, "bonded": "Si to 1 Ir; F to 1 Ir"}}, "at_the_top": {"bonds_to_the_slab_Å": {"Si2–Ir(s)": [2.63], "F4–Ir(s)": [2.24]}, "own_bonds_Å": {"F1–Si2": 1.6, "Si2–F3": 1.64, "Si2–F4": 1.73, "Si2–F5": 1.6}, "bader_charge_e": -0.25, "bader_charges_e": {"F1": -0.84, "Si2": 3.05, "F3": -0.84, "F4": -0.79, "F5": -0.83}, "work_function_eV": {"clean": 5.53, "with_it": 6.32}, "d_band_centre_of_the_bonded_atoms_when_clean_eV": -1.9, "largest_move_of_a_slab_atom_Å": 0.05, "wavenumbers_cm-1": "95i 22 34 54 88 130 206 269 320 351 439 515 750 815 898", "structure_Å": "F1 0.00 0.00 3.13; Si2 0.59 1.30 2.41; F3 2.16 0.99 2.04; F4 -0.84 2.20 2.05; F5 0.94 2.36 3.56; Ir(s) 0.28 0.25 0.01; Ir(s) -1.78 2.03 0.02"}}, "notes": ["SiF4* is taken as it lands from the gas, with no full bond from its Si to the slab. A form with one may be much lower, and may be the one in which it lands on another face.", "In RPBE the reactant lies above the free molecule at this structure, so that method's rates here mean little."], "run_times": ["a search for a fragment's poses with the learned potential PET-MAD (77 atoms): 403 s on 16 vCPUs (AMD EPYC).", "a search for a step's saddles with the learned potential PET-MAD (77 atoms): 1,906 s on 16 vCPUs (Intel Xeon).", "rev-vdW-DF2 search for a saddle and its ends in our DFT code, with the learned potential PET-MAD choosing the steps, 2 runs (77 atoms): 586 to 2,772 s each on 16 vCPUs (AMD EPYC, Intel Xeon).", "rev-vdW-DF2 relaxation of a slab in our DFT code (72 atoms): 37 s on 16 vCPUs (AMD EPYC).", "rev-vdW-DF2 single point on a slab in our DFT code, with a search for lower electronic states, 3 runs (72 to 77 atoms): 43 to 546 s each on 16 vCPUs (AMD EPYC).", "r²SCAN+rVV10 single point on a slab in our DFT code, with a search for lower electronic states, 2 runs (72 to 77 atoms): 302 to 340 s each on 16 vCPUs (AMD EPYC, Intel Xeon).", "optB88-vdW single point on a slab in our DFT code, with a search for lower electronic states, 2 runs (72 to 77 atoms): 60 to 76 s each on 16 vCPUs (AMD EPYC).", "RPBE single point on a slab in our DFT code, with a search for lower electronic states, 2 runs (72 to 77 atoms): 53 to 90 s each on 16 vCPUs (AMD EPYC, Intel Xeon).", "searches for saddles and their ends with a learned potential, and not DFT (77 atoms): 23 s on one shared H100.", "rev-vdW-DF2 force constants of an adsorbate by finite differences in our DFT code (77 atoms): 676 s on 16 vCPUs (Intel Xeon)."]}